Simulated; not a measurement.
{"material": "amorphous Si₅₄Ge₂₂Ti₁₆B₈ oxide", "family": "silicate glasses and oxynitrides", "design": {"base": "Si", "second": "Ti", "second_percent": 16, "third": "B", "third_percent": 8, "fourth": "Ge", "fourth_percent": 22, "nitrogen": 0}, "nominal_atomic_percent": {"B": 2.7, "Ge": 7.43, "O": 66.22, "Si": 18.24, "Ti": 5.41}, "method": "One cell of this glass, which learned potentials quenched from the melt and DFT then relaxed. One cell's values scatter about the glass's. Springs kept the hot anions from pairing. So fast a quench leaves more disorder than a real glass has, and the composition may really crystallise or unmix. VASP then calculated the cells in r²SCAN+rVV10 at one k-point, without spin. A learned potential proposes how the ions follow a strain or a field, and directions in which it slides are pinned. That can leave one cell's modulus a fifth too high. The moduli are Voigt's averages, an upper bound. Neighbours are counted within 1.32 times the cation's usual distance to its three nearest anions, and their means are over the cations. The mean bond length averages each kind of bond's median. The formation energy is from the elements' crystals and molecules, with no correction. The electrons' responses are plain r²SCAN's. The spectrum is of independent electrons on a finer mesh, with the empty bands raised by HSE06's shift. Tauc's line is fitted where α is 30,000 to 200,000 per cm, and no gap is given where it ends well below the cells' lowest transitions. The index is at 633 nm, from ε∞ in a finite field, with that spectrum's dispersion.", "check_against_measurements": {"summary": "Against measurements on dense films and bulk glasses of oxides and oxynitrides, this method's mean error, and its root-mean-square error in a change, were: density 1% low and 5% (45 cases); Young's modulus 18% low and 21% (29 cases); index 1% high and 3% (34 cases); dielectric constant κ 3% low and 37% (76 cases); Tauc gap 13% low and 23% (31 cases, and 1 with no value). Over amorphous materials of all sorts, they were 1% high and 2% for 50 bond lengths, and 1% high and 13% for 53 coordination numbers. No formation energy or thermal conductivity was compared.", "properties": {"density": {"bar": "met", "least_change_taken_as_resolved": "12%"}, "Young's modulus": {"bar": "missed, with an error in a change of 21% (23% among films), against a bar of 11% and 64% for predicting no change", "least_change_taken_as_resolved": "26%"}, "refractive index": {"bar": "missed, with an error in a change of 4.1% among films, against a bar of 3.5% and 19% for predicting no change", "least_change_taken_as_resolved": "7%"}, "dielectric constant κ": {"bar": "missed, with an error in a change of 37% (45% among films), against a bar of 15% and 90% for predicting no change", "least_change_taken_as_resolved": "57%"}, "Tauc gap": {"bar": "missed, with an error in a change of 23%, against a bar of 9% and 39% for predicting no change", "least_change_taken_as_resolved": "26%"}, "mean bond length": {"bar": "missed, with an error in a change of 2.7% among films, against a bar of 2% and 22% for predicting no change", "least_change_taken_as_resolved": "4%"}, "mean coordination number": {"bar": "missed, with an error in a change of 13% (15% among films), against a bar of 10% and 69% for predicting no change", "least_change_taken_as_resolved": "17%"}}}, "atoms_in_the_cell": {"B": 2, "Ge": 7, "O": 65, "Si": 18, "Ti": 6}, "density_g_per_cm3": 2.931, "youngs_modulus_gpa": 56.927, "mean_coordination": 4.0, "mean_bond_length_angstrom": 1.677, "formation_energy_ev_per_atom": -2.699, "static_dielectric_constant": 5.868, "refractive_index": 1.659, "tauc_gap_ev": 5.057, "bulk_modulus_gpa": 40.353, "shear_modulus_gpa": 22.503, "electronic_dielectric_constant": 2.691, "hse06_gap_between_levels_at_gamma_ev": 5.095, "failures": [], "structure_from_the_learned_potential": {"cubic_cell_side_angstrom": 11.02, "positions_angstrom": {"B": [[2.397, 1.587, 1.039], [10.64, 3.572, 3.318]], "Ge": [[6.694, 7.606, 9.456], [7.663, 5.343, 0.158], [7.619, 3.957, 5.964], [4.774, 10.837, 7.112], [7.67, 9.525, 7.098], [2.532, 6.501, 6.035], [4.789, 5.757, 7.943]], "O": [[6.405, 6.3, 8.295], [4.867, 4.835, 2.964], [5.702, 6.888, 4.601], [6.126, 4.088, 5.046], [8.041, 8.052, 6.23], [8.372, 4.367, 9.913], [3.046, 6.158, 4.395], [2.052, 6.648, 0.289], [5.189, 10.713, 10.584], [2.133, 2.311, 2.188], [9.735, 2.554, 2.897], [1.542, 5.229, 6.665], [5.017, 1.497, 7.527], [3.254, 10.806, 6.27], [0.231, 9.619, 7.798], [7.12, 3.208, 7.442], [9.557, 9.795, 9.856], [8.412, 2.645, 5.089], [5.661, 2.138, 0.685], [6.066, 4.782, 0.462], [8.526, 5.416, 6.133], [10.455, 4.477, 8.255], [1.518, 8.798, 4.052], [10.84, 0.889, 8.998], [0.927, 2.758, 6.977], [10.743, 10.18, 2.633], [7.005, 3.031, 2.864], [4.642, 4.154, 7.265], [7.785, 7.009, 10.659], [4.66, 7.525, 2.589], [3.956, 5.864, 9.468], [5.499, 3.213, 9.451], [4.599, 2.331, 3.517], [6.294, 10.331, 6.355], [0.032, 4.535, 2.476], [10.113, 7.056, 4.795], [10.415, 7.537, 2.16], [8.572, 5.346, 1.643], [0.549, 8.915, 0.252], [5.914, 0.005, 2.059], [1.82, 4.199, 9.114], [10.555, 5.59, 10.728], [4.411, 9.698, 8.367], [0.341, 0.994, 5.017], [0.034, 3.572, 4.608], [3.655, 3.868, 0.287], [10.521, 3.016, 10.492], [10.221, 7.179, 7.4], [4.01, 6.86, 6.878], [5.276, 8.09, 10.319], [1.639, 1.587, 10.934], [2.883, 0.302, 3.602], [2.42, 2.612, 4.819], [8.916, 10.722, 7.427], [8.155, 0.596, 3.385], [10.332, 0.628, 0.546], [8.299, 9.848, 1.39], [2.953, 9.108, 10.48], [3.494, 0.773, 1.096], [6.892, 9.129, 3.472], [7.224, 9.054, 8.709], [1.272, 7.56, 9.05], [1.605, 7.93, 6.43], [9.818, 9.688, 4.854], [4.455, 9.236, 4.522]], "Si": [[0.918, 2.456, 5.398], [8.255, 2.279, 3.519], [5.067, 0.653, 0.844], [5.206, 3.508, 10.988], [0.554, 8.049, 7.684], [7.309, 10.368, 2.506], [0.956, 4.181, 7.747], [5.571, 2.951, 7.883], [5.634, 3.563, 3.599], [4.497, 6.251, 3.636], [9.992, 4.367, 9.804], [3.031, 1.903, 3.512], [4.436, 9.421, 9.95], [1.701, 8.073, 10.558], [9.213, 6.913, 6.127], [0.08, 1.529, 10.476], [10.121, 10.526, 8.525], [5.538, 8.313, 3.781]], "Ti": [[10.805, 8.433, 3.74], [10.127, 0.114, 3.971], [2.677, 5.143, 10.418], [2.83, 9.943, 4.715], [10.025, 9.867, 0.604], [10.302, 5.872, 1.506]]}}, "structure_relaxed_by_dft": {"cubic_cell_side_angstrom": 11.02, "positions_angstrom": {"B": [[2.392, 1.582, 1.051], [10.661, 3.582, 3.31]], "Ge": [[6.705, 7.604, 9.449], [7.66, 5.351, 0.168], [7.617, 3.959, 5.961], [4.767, 10.838, 7.105], [7.672, 9.529, 7.082], [2.522, 6.504, 6.029], [4.783, 5.761, 7.938]], "O": [[6.409, 6.29, 8.294], [4.868, 4.833, 2.952], [5.708, 6.875, 4.612], [6.125, 4.078, 5.036], [8.035, 8.057, 6.202], [8.365, 4.361, 9.928], [3.05, 6.149, 4.393], [2.05, 6.656, 0.3], [5.187, 10.712, 10.576], [2.125, 2.295, 2.211], [9.742, 2.576, 2.883], [1.53, 5.232, 6.667], [5.0, 1.501, 7.521], [3.23, 10.808, 6.279], [0.229, 9.628, 7.806], [7.109, 3.211, 7.437], [9.552, 9.794, 9.864], [8.419, 2.646, 5.08], [5.659, 2.142, 0.669], [6.06, 4.79, 0.463], [8.529, 5.421, 6.123], [10.452, 4.474, 8.263], [1.528, 8.774, 4.043], [10.833, 0.892, 9.011], [0.923, 2.754, 6.982], [10.767, 10.193, 2.644], [7.013, 3.033, 2.844], [4.626, 4.161, 7.247], [7.801, 7.015, 10.659], [4.67, 7.537, 2.599], [3.948, 5.868, 9.468], [5.476, 3.236, 9.441], [4.609, 2.319, 3.503], [6.299, 10.352, 6.343], [0.048, 4.557, 2.474], [10.126, 7.056, 4.79], [10.393, 7.574, 2.138], [8.572, 5.364, 1.659], [0.56, 8.929, 0.256], [5.923, 0.007, 2.05], [1.822, 4.203, 9.117], [10.544, 5.598, 10.735], [4.428, 9.681, 8.351], [0.348, 0.982, 5.016], [0.063, 3.559, 4.599], [3.644, 3.869, 0.295], [10.522, 3.02, 10.504], [10.208, 7.192, 7.401], [3.995, 6.874, 6.884], [5.283, 8.086, 10.312], [1.63, 1.584, 10.948], [2.899, 0.278, 3.605], [2.444, 2.583, 4.843], [8.918, 10.731, 7.424], [8.168, 0.6, 3.375], [10.323, 0.619, 0.558], [8.307, 9.835, 1.41], [2.955, 9.107, 10.464], [3.499, 0.78, 1.102], [6.893, 9.142, 3.499], [7.245, 9.05, 8.698], [1.261, 7.555, 9.055], [1.591, 7.933, 6.433], [9.82, 9.67, 4.86], [4.457, 9.221, 4.562]], "Si": [[0.931, 2.442, 5.405], [8.266, 2.288, 3.506], [5.069, 0.654, 0.835], [5.196, 3.517, 10.983], [0.544, 8.054, 7.691], [7.31, 10.369, 2.516], [0.954, 4.18, 7.752], [5.555, 2.958, 7.874], [5.639, 3.558, 3.585], [4.504, 6.247, 3.633], [9.984, 4.366, 9.811], [3.043, 1.884, 3.523], [4.441, 9.417, 9.939], [1.706, 8.074, 10.558], [9.213, 6.918, 6.118], [0.073, 1.528, 10.491], [10.114, 10.531, 8.532], [5.546, 8.311, 3.806]], "Ti": [[10.815, 8.435, 3.732], [10.124, 0.107, 3.978], [2.671, 5.147, 10.426], [2.828, 9.93, 4.727], [10.027, 9.855, 0.608], [10.3, 5.888, 1.511]]}}, "run_times": ["melt and quench on the learned potential PET-MAD-S 1.6, 6 runs (98 to 100 atoms): 3,845 to 8,193 s each on 4 vCPUs (AMD EPYC, Intel Xeon).", "r²SCAN+rVV10 relaxation in VASP, 6 runs (98 to 100 atoms): 469 to 1,693 s each on 16 vCPUs (AMD EPYC, Intel Xeon).", "r²SCAN response to a field in VASP, 4 runs (98 to 100 atoms): 1,046 to 2,487 s each on 16 vCPUs (AMD EPYC, Intel Xeon).", "r²SCAN+rVV10 force constants in VASP, 4 runs (98 to 100 atoms): 1,060 to 1,441 s each on 16 vCPUs (AMD EPYC, Intel Xeon).", "r²SCAN+rVV10 elastic constants in VASP, 6 runs (98 to 100 atoms): 1,755 to 2,724 s each on 16 vCPUs (AMD EPYC, Intel Xeon).", "HSE06 levels in VASP, 4 runs (98 to 100 atoms): 169 to 213 s each on 16 vCPUs (AMD EPYC, Intel Xeon).", "r²SCAN optical spectrum in VASP, 4 runs (98 to 100 atoms): 437 to 841 s each on 16 vCPUs (AMD EPYC, Intel Xeon).", "r²SCAN response to a field in VASP (again, by damped steps, as the Born charges had missed their sum rule) (98 atoms): 3,148 s on 16 vCPUs (AMD EPYC)."]}